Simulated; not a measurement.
{"material": "KNb₀.₇₅Sb₀.₂₅O₃/SrHfO₃ on PrScO₃(001)", "family": "junctions of perovskite oxides", "design": {"substrate": "PrScO3", "face": "001", "first": "KNb0.75Sb0.25O3", "second": "SrHfO3"}, "junction": "KNb₀.₇₅Sb₀.₂₅O₃/SrHfO₃ on PrScO₃(001)", "structure": "perovskite", "substrate": "PrScO₃", "face": "(001)", "method": {"program": "dft", "version": "0.2.0 for most permittivities and relaxations of superlattices", "settings": "PAW at 520 eV. Each layer is relaxed in r²SCAN as a strained bulk crystal. Its band edges are those of a dielectric-dependent hybrid, which is PBE0 with its share of exact exchange set once to the inverse of the layer's electronic permittivity in r²SCAN. r²SCAN adds the shifts from a finer k-mesh and from spin–orbit coupling. The potentials at the atoms of an r²SCAN superlattice line up the two layers, whose middles are held while the interfaces relax, and the barriers are the mean of its two interfaces'."}, "check_against_measurements": {"summary": "The barrier for holes was compared with five measured junctions (Schafranek et al., 2011; Treske et al., 2015; Baniecki et al., 2017; Kim et al., 2019; Hoffmann et al., 2026), which are too few for a verdict. Two of the five are photoemission values that their authors think 0.3 and 0.4 eV too small, and two more junctions were left out since laboratories disagree. Its mean error was 0.58 eV in a value, more than the measured values' mean size of 0.34 eV, and 0.43 eV in a change between two junctions, which beats predicting no change (0.73 eV) only through one of the five. Two barriers calculated as 1.1 eV were measured as 0.16 and 0.30 eV, and one calculated as −0.54 eV as 0.15 eV. HSE06, which hadn't been chosen beforehand, did better on the same five, with 0.37 eV in a value and 0.16 eV in a change. The barrier for electrons did worse than predicting no change, with a mean error of 1.2 eV on six junctions, whose values were derived from valence offsets and gaps, or from tunnelling fits that their authors call underestimates (Kim et al., 2017 and 2019; Cho et al., 2021). Alloys and the gaps are unchecked.", "properties": {"barrier for holes": {"bar": "missed, with too few cases, an error in a change of 0.43 eV, against a bar of 0.35 and 0.73 for predicting no change, and an error in a value of 0.58 eV, against a bar of 0.17", "least_change_taken_as_resolved": "0.75 eV"}}, "failed": {"barrier for electrons": "an error in a change of 0.83 eV, against a bar of 0.13 and 0.27 for predicting no change"}}, "warnings": "An alloy is one small ordered cell, the interfaces are undoped, and the atoms don't vibrate. Whether a layer could be grown, or would relax its strain, separate or take another structure, is untested. Each bulk layer keeps a centre of inversion, so a ferroelectric is calculated unpolarised. The superlattice's free planes can polarise. In five junctions with a titanate, barring their moves in the plane changed the r²SCAN line-up by up to 0.05 eV. Relaxed in the DFT code's r²SCAN, eleven alloys' lattice constants lay from 0.1% below to 0.8% above the interpolated ones, so an alloy's strains can be out by that much. Two B cations in equal amounts are in rock-salt order, whose gap may be far from a random alloy's. The layers share an AO plane at one interface and a BO₂ plane at the other, and the barriers are the mean of the two. Those planes leave no charge even where the cations' valences differ, so any electron gas is left out.", "definitions": "The barrier for electrons is the second layer's conduction edge less the first's, and that for holes is the first's valence edge less the second's. Of the four methods, the last is the result, and the only one that the check against measurements speaks of. The substrate only sets the lattice in the plane. Strain is positive under tension, against a lattice that in an alloy is interpolated linearly between calculated ones.", "barriers_from_the_first_layer_into_the_second_eV": {"r²SCAN": {"electrons": 2.774, "holes": -0.022}, "HSE06": {"electrons": 2.929, "holes": 0.027}, "dielectric-dependent hybrid": {"electrons": 3.061, "holes": 0.314}, "that hybrid with spin–orbit coupling": {"electrons": 3.005, "holes": 0.272}}, "calculated_alignment": "straddling (type I)", "layers": [{"material": "KNb₀.₇₅Sb₀.₂₅O₃", "is_an_ordered_model_of_an_alloy": true, "strains_along_the_cell_vectors_in_the_plane_percent": [1.21, 1.21], "principal_strains_in_the_plane_percent": [1.21, 1.21], "strain_along_the_growth_percent": -0.48, "mean_bonds_A": {"Nb–O": 2.006, "Sb–O": 2.008}, "mean_B_O_B_angles_degrees": {"in the plane": 180.0, "across the plane": 180.0}, "electronic_permittivity_r2scan": 5.13, "share_of_exact_exchange": 0.195, "orbitals_of_the_edges_r2scan": {"valence": {"O 2p": 1.0}, "conduction": {"Nb 4d": 1.0}}, "gap_eV": {"r²SCAN": 1.937, "HSE06": 2.817, "dielectric-dependent hybrid": 3.098, "that hybrid with spin–orbit coupling": 3.094}, "structure_before_relaxing_A": {"symbols": ["O", "O", "O", "O", "O", "O", "O", "O", "O", "O", "O", "O", "Nb", "Nb", "Nb", "Sb", "K", "K", "K", "K"], "cell": [[5.708, 0.0, 0.0], [0.0, 5.708, 0.0], [0.0, 0.0, 7.918852]], "positions": [[1.2843, 1.5697, -0.197975], [4.1383, 1.2843, 0.197975], [1.5697, 4.4237, -0.197975], [4.4237, 4.1383, 0.197975], [0.285394, 0.0, 1.979713], [2.568606, 2.854, 1.979713], [1.2843, 1.5697, 4.157401], [4.1383, 1.2843, 3.761451], [1.5697, 4.4237, 4.157401], [4.4237, 4.1383, 3.761451], [-0.285394, 0.0, 5.939139], [3.139394, 2.854, 5.939139], [0.0, 0.0, 0.0], [2.854, 2.854, 0.0], [0.0, 0.0, 3.959426], [2.854, 2.854, 3.959426], [2.854, 0.0, 1.979713], [0.0, 2.854, 1.979713], [2.854, 0.0, 5.939139], [0.0, 2.854, 5.939139]]}, "structure_after_relaxing_A": {"symbols": ["O", "O", "O", "O", "O", "O", "O", "O", "O", "O", "O", "O", "Nb", "Nb", "Nb", "Sb", "K", "K", "K", "K"], "cell": [[5.708, 0.0, 0.0], [0.0, 5.708, 0.0], [1e-05, -2.6e-05, 7.937827]], "positions": [[1.427217, 1.427153, 7.937747], [4.280858, 1.427125, 7.5e-05], [1.427152, 4.280849, 7.937752], [4.280793, 4.280821, 8e-05], [0.000117, -1.9e-05, 1.98452], [2.85388, 2.853997, 1.983366], [1.425898, 1.425906, 3.968993], [4.282098, 1.425893, 3.968829], [1.425912, 4.282081, 3.968998], [4.282112, 4.282068, 3.968833], [5.707893, -7e-06, 5.953306], [2.85413, 2.853976, 5.954461], [-0.0, 0.0, -0.0], [2.854, 2.854, -0.0], [5e-06, -1.3e-05, 3.968913], [2.854005, 2.853987, 3.968913], [2.854004, 2e-06, 1.979557], [-1.7e-05, 2.854003, 1.979542], [2.854006, -2.9e-05, 5.95827], [2.7e-05, 2.853971, 5.958285]]}}, {"material": "SrHfO₃", "is_an_ordered_model_of_an_alloy": false, "strains_along_the_cell_vectors_in_the_plane_percent": [-1.25, -1.25], "principal_strains_in_the_plane_percent": [-1.25, -1.25], "strain_along_the_growth_percent": 0.79, "mean_bonds_A": {"Hf–O": 2.073}, "mean_B_O_B_angles_degrees": {"in the plane": 156.0, "across the plane": 159.4}, "electronic_permittivity_r2scan": 4.09, "share_of_exact_exchange": 0.245, "orbitals_of_the_edges_r2scan": {"valence": {"O 2p": 0.978, "Hf 5p": 0.009, "Hf 4f": 0.01}, "conduction": {"O 2p": 0.024, "Hf 5d": 0.975}}, "gap_eV": {"r²SCAN": 4.689, "HSE06": 5.773, "dielectric-dependent hybrid": 6.473, "that hybrid with spin–orbit coupling": 6.371}, "structure_before_relaxing_A": {"symbols": ["O", "O", "O", "O", "O", "O", "O", "O", "O", "O", "O", "O", "Hf", "Hf", "Hf", "Hf", "Sr", "Sr", "Sr", "Sr"], "cell": [[5.708, 0.0, 0.0], [0.0, 5.708, 0.0], [0.0, 0.0, 8.235708]], "positions": [[1.2843, 1.5697, -0.205897], [4.1383, 1.2843, 0.205897], [1.5697, 4.4237, -0.205897], [4.4237, 4.1383, 0.205897], [0.285395, 0.0, 2.058927], [2.568605, 2.854, 2.058927], [1.2843, 1.5697, 4.323751], [4.1383, 1.2843, 3.911958], [1.5697, 4.4237, 4.323751], [4.4237, 4.1383, 3.911958], [-0.285395, 0.0, 6.176781], [3.139395, 2.854, 6.176781], [0.0, 0.0, 0.0], [2.854, 2.854, 0.0], [0.0, 0.0, 4.117854], [2.854, 2.854, 4.117854], [2.854, 0.0, 2.058927], [0.0, 2.854, 2.058927], [2.854, 0.0, 6.176781], [0.0, 2.854, 6.176781]]}, "structure_after_relaxing_A": {"symbols": ["O", "O", "O", "O", "O", "O", "O", "O", "O", "O", "O", "O", "Hf", "Hf", "Hf", "Hf", "Sr", "Sr", "Sr", "Sr"], "cell": [[5.708, 0.0, 0.0], [0.0, 5.708, 0.0], [0.0, 0.0, 8.238701]], "positions": [[1.195882, 1.658432, 7.960805], [4.049882, 1.195568, 0.277896], [1.658118, 4.512432, 7.960805], [4.512118, 4.049568, 0.277896], [0.364803, 0.0804, 2.059675], [2.489197, 2.9344, 2.059675], [1.195882, 1.658432, 4.397246], [4.049882, 1.195568, 3.841455], [1.658118, 4.512432, 4.397246], [4.512118, 4.049568, 3.841455], [5.343197, -0.0804, 6.179026], [3.218803, 2.7736, 6.179026], [0.0, 0.0, -0.0], [2.854, 2.854, -0.0], [0.0, 0.0, 4.119351], [2.854, 2.854, 4.119351], [2.878496, -0.150688, 2.059675], [-0.024496, 2.703312, 2.059675], [2.829504, 0.150688, 6.179026], [0.024496, 3.004688, 6.179026]]}}], "superlattice": {"thicknesses_A": {"KNb₀.₇₅Sb₀.₂₅O₃": 21.8, "SrHfO₃": 26.8}, "atoms_held": [1, 3, 6, 8, 11, 14, 17, 20, 23, 26, 29, 31, 34, 36, 39, 42, 45, 48, 51, 53, 56, 59, 63, 66, 70, 73, 76, 79, 82, 85, 89, 92, 95, 98, 102, 105, 108, 111, 115, 118], "structure_before_relaxing_A": {"symbols": ["O", "O", "O", "O", "O", "O", "O", "O", "O", "O", "O", "O", "O", "O", "O", "O", "O", "O", "O", "O", "O", "O", "O", "O", "O", "O", "O", "O", "O", "O", "O", "O", "O", "Nb", "Nb", "Nb", "Nb", "Nb", "Nb", "Nb", "Nb", "Sb", "Sb", "Sb", "K", "K", "K", "K", "K", "K", "K", "K", "K", "K", "K", "O", "O", "O", "O", "O", "O", "O", "O", "O", "O", "O", "O", "O", "O", "O", "O", "O", "O", "O", "O", "O", "O", "O", "O", "O", "O", "O", "O", "O", "O", "O", "O", "O", "O", "O", "O", "O", "O", "O", "Hf", "Hf", "Hf", "Hf", "Hf", "Hf", "Hf", "Hf", "Hf", "Hf", "Hf", "Hf", "Hf", "Sr", "Sr", "Sr", "Sr", "Sr", "Sr", "Sr", "Sr", "Sr", "Sr", "Sr", "Sr", "Sr"], "cell": [[5.708, 0.0, 0.0], [0.0, 5.708, 0.0], [2.8e-05, -7.1e-05, 48.604803]], "positions": [[1.427234, 1.427108, 48.604723], [1.427217, 1.427153, 7.937747], [1.427227, 1.427127, 15.875574], [4.280868, 1.427099, 7.937902], [4.280878, 1.427073, 15.875729], [1.42717, 4.280804, 48.604728], [1.427152, 4.280849, 7.937752], [1.427162, 4.280823, 15.875579], [4.280803, 4.280795, 7.937907], [4.280813, 4.280769, 15.875734], [0.000117, 5.707981, 1.98452], [0.000127, 5.707955, 9.922347], [0.000137, 5.707929, 17.860174], [2.85388, 2.853997, 1.983366], [2.85389, 2.853971, 9.921193], [2.8539, 2.853945, 17.85902], [1.425898, 1.425906, 3.968993], [1.425908, 1.42588, 11.90682], [1.425918, 1.425854, 19.844647], [4.282098, 1.425893, 3.968829], [4.282108, 1.425867, 11.906656], [4.282118, 1.425841, 19.844483], [1.425912, 4.282081, 3.968998], [1.425922, 4.282055, 11.906825], [1.425932, 4.282029, 19.844652], [4.282112, 4.282068, 3.968833], [4.282122, 4.282042, 11.90666], [4.282132, 4.282016, 19.844487], [5.707893, -7e-06, 5.953306], [5.707903, 5.707967, 13.891133], [2.85413, 2.853976, 5.954461], [2.85414, 2.85395, 13.892288], [2.85415, 2.853924, 21.830115], [0.0, 0.0, 0.0], [1e-05, 5.707974, 7.937827], [2e-05, 5.707948, 15.875654], [2.85401, 2.853974, 7.937827], [2.85402, 2.853948, 15.875654], [5e-06, 5.707987, 3.968913], [1.5e-05, 5.707961, 11.90674], [2.5e-05, 5.707935, 19.844567], [2.854005, 2.853987, 3.968913], [2.854015, 2.853961, 11.90674], [2.854025, 2.853935, 19.844567], [2.854004, 2e-06, 1.979557], [2.854014, 5.707976, 9.917384], [2.854024, 5.70795, 17.855211], [5.707983, 2.854003, 1.979542], [5.707993, 2.853977, 9.917369], [5.708003, 2.853951, 17.855196], [2.854006, 5.707971, 5.95827], [2.854016, 5.707945, 13.896097], [2.7e-05, 2.853971, 5.958285], [3.7e-05, 2.853945, 13.896112], [4.7e-05, 2.853919, 21.833939], [1.19591, 1.658361, 23.610803], [1.19591, 1.65836, 31.849504], [1.19591, 1.65836, 40.088205], [4.04991, 1.195496, 24.166595], [4.049909, 1.195496, 32.405296], [4.04991, 1.195496, 40.643997], [4.049882, 1.195568, 0.277896], [1.658146, 4.51236, 23.610803], [1.658146, 4.51236, 31.849504], [1.658146, 4.51236, 40.088205], [4.512145, 4.049496, 24.166595], [4.512146, 4.049496, 32.405296], [4.512145, 4.049496, 40.643997], [4.512118, 4.049568, 0.277896], [0.364831, 0.080329, 25.948374], [0.364831, 0.080329, 34.187075], [0.364831, 0.080329, 42.425776], [2.489224, 2.934328, 25.948374], [2.489224, 2.934328, 34.187075], [2.489224, 2.934328, 42.425776], [1.19591, 1.65836, 28.285945], [1.195909, 1.658361, 36.524646], [1.19591, 1.65836, 44.763347], [4.049909, 1.195496, 27.730154], [4.04991, 1.195496, 35.968855], [4.049909, 1.195496, 44.207556], [1.658146, 4.51236, 28.285945], [1.658146, 4.51236, 36.524646], [1.658146, 4.51236, 44.763347], [4.512146, 4.049496, 27.730154], [4.512146, 4.049496, 35.968855], [4.512146, 4.049496, 44.207556], [5.343224, 5.627528, 21.829024], [5.343225, 5.627528, 30.067725], [5.343224, 5.627528, 38.306426], [5.343224, 5.627528, 46.545127], [3.21883, 2.773528, 30.067725], [3.21883, 2.773529, 38.306426], [3.21883, 2.773528, 46.545127], [2.8e-05, 5.707928, 23.888699], [2.8e-05, 5.707928, 32.1274], [2.8e-05, 5.707929, 40.366101], [2.854028, 2.853929, 23.888699], [2.854028, 2.853928, 32.1274], [2.854028, 2.853929, 40.366101], [2.854, 2.854, -0.0], [2.8e-05, 5.707928, 28.00805], [2.8e-05, 5.707928, 36.246751], [2.8e-05, 5.707928, 44.485452], [2.854027, 2.853928, 28.00805], [2.854027, 2.853928, 36.246751], [2.854027, 2.853929, 44.485452], [2.878523, 5.557241, 25.948374], [2.878523, 5.557241, 34.187075], [2.878523, 5.557241, 42.425776], [5.683532, 2.70324, 25.948374], [5.683532, 2.70324, 34.187075], [5.683532, 2.70324, 42.425776], [2.829531, 0.150617, 21.829024], [2.829531, 0.150617, 30.067725], [2.829531, 0.150617, 38.306426], [2.829531, 0.150617, 46.545127], [0.024524, 3.004616, 30.067725], [0.024524, 3.004616, 38.306426], [0.024524, 3.004616, 46.545127]]}, "structure_after_relaxing_A": {"symbols": ["O", "O", "O", "O", "O", "O", "O", "O", "O", "O", "O", "O", "O", "O", "O", "O", "O", "O", "O", "O", "O", "O", "O", "O", "O", "O", "O", "O", "O", "O", "O", "O", "O", "Nb", "Nb", "Nb", "Nb", "Nb", "Nb", "Nb", "Nb", "Sb", "Sb", "Sb", "K", "K", "K", "K", "K", "K", "K", "K", "K", "K", "K", "O", "O", "O", "O", "O", "O", "O", "O", "O", "O", "O", "O", "O", "O", "O", "O", "O", "O", "O", "O", "O", "O", "O", "O", "O", "O", "O", "O", "O", "O", "O", "O", "O", "O", "O", "O", "O", "O", "O", "Hf", "Hf", "Hf", "Hf", "Hf", "Hf", "Hf", "Hf", "Hf", "Hf", "Hf", "Hf", "Hf", "Sr", "Sr", "Sr", "Sr", "Sr", "Sr", "Sr", "Sr", "Sr", "Sr", "Sr", "Sr", "Sr"], "cell": [[5.708, 0.0, 0.0], [0.0, 5.708, 0.0], [2.8e-05, -7.1e-05, 48.604803]], "positions": [[1.410046, 1.3844, 48.348377], [1.427217, 1.427153, 7.937747], [1.386884, 1.419911, 15.871865], [4.280868, 1.427099, 7.937902], [4.236615, 1.443327, 15.886138], [1.384132, 4.311735, 48.343753], [1.427152, 4.280849, 7.937752], [1.387614, 4.290344, 15.868649], [4.280803, 4.280795, 7.937907], [4.236808, 4.267289, 15.88369], [0.068332, 5.708095, 1.957858], [0.000127, 5.707955, 9.922347], [-0.000127, 5.703858, 17.850609], [2.790835, 2.85607, 2.031435], [2.85389, 2.853971, 9.921193], [2.80144, 2.859455, 17.865602], [1.417548, 1.422569, 4.001173], [1.425908, 1.42588, 11.90682], [1.459674, 1.396826, 19.908699], [4.286671, 1.422612, 3.959735], [4.282108, 1.425867, 11.906656], [4.276243, 1.422808, 19.797319], [1.418637, 4.291313, 4.001783], [1.425922, 4.282055, 11.906825], [1.451818, 4.311957, 19.914208], [4.286172, 4.290871, 3.96013], [4.282122, 4.282042, 11.90666], [4.255804, 4.311662, 19.815613], [5.698732, 0.001388, 5.959344], [5.707903, 5.707967, 13.891133], [2.863369, 2.854952, 5.956733], [2.85414, 2.85395, 13.892288], [2.961414, 2.818332, 21.774942], [-0.025254, 0.018564, -0.019455], [1e-05, 5.707974, 7.937827], [0.14651, 5.708646, 15.880607], [2.85401, 2.853974, 7.937827], [2.991865, 2.855574, 15.868788], [0.010177, 5.711444, 3.977076], [1.5e-05, 5.707961, 11.90674], [-0.014865, 5.718117, 19.86049], [2.852399, 2.857324, 3.974416], [2.854015, 2.853961, 11.90674], [2.859833, 2.865121, 19.834857], [2.858513, 0.008899, 1.99718], [2.854014, 5.707976, 9.917384], [2.883807, 5.712334, 17.844866], [5.696306, 2.864018, 1.998317], [5.707993, 2.853977, 9.917369], [5.74043, 2.859195, 17.864674], [2.858529, 5.70936, 5.961149], [2.854016, 5.707945, 13.896097], [-0.00247, 2.855562, 5.961237], [3.7e-05, 2.853945, 13.896112], [0.005543, 2.879715, 21.861365], [1.229834, 1.624683, 23.811161], [1.19591, 1.65836, 31.849504], [1.192616, 1.660669, 40.096254], [4.061331, 1.189986, 24.031509], [4.049909, 1.195496, 32.405296], [4.042959, 1.188266, 40.634962], [4.344842, 1.427431, -0.031593], [1.715868, 4.556125, 23.701322], [1.658146, 4.51236, 31.849504], [1.660504, 4.515141, 40.094844], [4.492125, 4.073127, 24.148126], [4.512146, 4.049496, 32.405296], [4.518867, 4.042496, 40.634247], [4.29557, 4.341744, -0.036997], [0.306527, 0.044269, 25.96292], [0.364831, 0.080329, 34.187075], [0.335608, 0.073915, 42.423252], [2.548674, 2.932886, 25.94972], [2.489224, 2.934328, 34.187075], [2.516684, 2.931736, 42.420284], [1.191958, 1.662183, 28.266528], [1.195909, 1.658361, 36.524646], [1.137338, 1.710714, 44.694815], [4.036463, 1.177901, 27.744928], [4.04991, 1.195496, 35.968855], [4.018068, 1.160791, 44.270783], [1.667162, 4.516229, 28.275391], [1.658146, 4.51236, 36.524646], [1.710158, 4.564057, 44.698725], [4.536924, 4.024009, 27.771833], [4.512146, 4.049496, 35.968855], [4.541625, 4.018028, 44.277113], [5.564251, 5.704263, 21.778143], [5.346884, 5.631311, 30.074472], [5.343224, 5.627528, 38.306426], [5.477818, 5.683113, 46.552938], [3.213779, 2.768126, 30.071901], [3.21883, 2.773529, 38.306426], [3.095178, 2.811879, 46.535756], [0.031179, 5.68422, 23.925438], [2.8e-05, 5.707928, 32.1274], [-0.004588, 5.708212, 40.359268], [2.836935, 2.847378, 23.904208], [2.854028, 2.853928, 32.1274], [2.857745, 2.85427, 40.36037], [2.84698, 2.872964, -0.013382], [-0.006236, 5.706297, 28.020676], [2.8e-05, 5.707928, 36.246751], [0.016229, 5.696755, 44.47513], [2.864248, 2.857417, 28.014585], [2.854027, 2.853928, 36.246751], [2.83538, 2.841014, 44.479113], [2.872467, 5.58593, 25.911266], [2.878523, 5.557241, 34.187075], [2.872006, 5.558421, 42.429752], [5.699816, 2.717144, 25.938411], [5.683532, 2.70324, 34.187075], [5.688624, 2.706347, 42.431176], [2.86686, 0.061494, 21.863618], [2.82946, 0.151082, 30.064136], [2.829531, 0.150617, 38.306426], [2.866289, 0.055728, 46.577621], [0.02524, 3.00236, 30.063003], [0.024524, 3.004616, 38.306426], [-0.027424, 2.909257, 46.578811]]}}, "run_times": ["r²SCAN relaxation of a strained layer in the DFT code, 4 runs (20 atoms): 33 to 85 s each on 16 vCPUs (AMD EPYC, Intel Xeon).", "r²SCAN bands and permittivity of a strained layer in the DFT code, 2 runs (20 atoms): 62 to 75 s each on 16 vCPUs (AMD EPYC).", "r²SCAN, HSE06, dielectric-dependent hybrid and spin–orbit levels of a strained layer in the DFT code, 2 runs (20 atoms): 148 to 172 s each on 16 vCPUs (AMD EPYC).", "r²SCAN relaxation of the superlattice (120 atoms): 288 s on 16 vCPUs (AMD EPYC)."]}